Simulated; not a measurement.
{"formula": "CuMg2InS4", "space_group": "I-42m", "property": "point defect", "of": {"defect": "Eu on In's site"}, "method": {"name": "HSE06 supercell at one k-point, with the atoms held where r²SCAN left them after a search in PBEsol, and corrected for its size", "program": "VASP 6.6.1, with our DFT code for the band gap and the permittivities, and pydefect 0.10.1 for the correction", "known_error": "Levels of a 4f shell weren't checked against measurement, but in r²SCAN Eu's lay 1.1 and 2.9 eV nearer the valence band, in two crystals, than an empirical model of spectra puts them."}, "notes": ["Charges from +2 to −2 were calculated, in a supercell of 48 atoms whose images lie 10.5 Å apart. There, at one mean-value k-point, away from Γ, VASP relaxed 15 defect structures with PBEsol, and then, with r²SCAN, the best at each charge that the defect held. A relaxation stops, often at its first step in the second functional, once it is predicted to gain under 4 meV more in the first or 8 meV in the second, and that gain is counted. One that runs out of steps may have up to 50 meV left. The size correction (after Kumagai and Oba) uses a static permittivity of 7.9 to 8.0 by axis.", "Each charge's spin was set by Hund's rule. An electron that might trap itself beside it wasn't sought.", "The remaining notes are on the crystal's structure and ground state.", "r²SCAN puts Cu's and Ag's filled d levels too high, so such a compound's gap is typically 0.6 to 1.1 eV too narrow, and can close."], "caution": "Some of these results are doubtful; see the notes after them.", "values": {"stable_charges": null, "transition_levels": null}, "structure": {"cell": {"a": 5.609, "c": 11.159}, "sites": [["Cu", "2a", 0, 0, 0], ["Mg", "4d", 0, 0.5, 0.25], ["In", "2b", 0, 0, 0.5], ["S", "8i", 0.2385, 0.2385, 0.1223]], "relaxed_in": "r²SCAN", "starting_structure": "a calculated one, made by putting other elements into a structure from the Materials Project or the Crystallography Open Database and relaxing it with the learned potential PET-OMat"}, "ground_state": {"method": "r²SCAN", "program": "our DFT code", "energy_above_hull_meV_per_atom": 28, "magnetic_order": "none"}, "notes_on_the_results": {"notes": ["VASP then ran HSE06 on three of the defect's structures and on the perfect cell, with the atoms held. Those are the states that were stable in r²SCAN or might become so, with any other spin that lay lowest in PBEsol but that neither of the two could hold, and the hybrid hasn't tested any other charge. The valence-band top is the perfect cell's highest level, moved by r²SCAN's step from its k-point to the true top, and the gap of 2.4 eV is HSE06's by our DFT code.", "Its levels in HSE06 aren't settled, since not every run finished soundly.", "Counting from the valence-band top, the study from r²SCAN's energies, in the same gap, has (0/−1) at 1.58 eV.", "These further numbers aren't settled. HSE06 has only a state at a charge of −1, and so no level."]}, "run_times": {"this_property": ["Our DFT code, r²SCAN single point (8 atoms, 75 k-points): 8 s on 4 vCPUs (AMD EPYC).", "Our DFT code, HSE06 single point (8 atoms, 75 k-points): 22 s on 16 vCPUs (AMD EPYC).", "Our DFT code, r²SCAN single point with band energies (8 atoms, 5×5×5 k-mesh, bands at 4 k-points): 8 s on 4 vCPUs (AMD EPYC).", "Our DFT code, r²SCAN DFPT Γ-point phonons, permittivity and Born charges with their ground state (8 atoms, 5×5×5 k-mesh, further k-points of its own for the field's response): 29 s on 16 vCPUs (AMD EPYC).", "pydefect, finite-size charge corrections, 18 runs: 2 to 3 s each on 4 vCPUs, summing to 41 s.", "Its runs, timed or not, include those on the perfect crystal, and the semilocal search for the defect's structures."]}}